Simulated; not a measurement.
{"formula": "Cs2SnP2Se6", "space_group": "P2_1/c", "property": "relaxed structure and ground state", "method": {"name": "revPBE", "program": "dft", "in_general": "The crystal is relaxed with density functional theory in a plane-wave PAW code, using revPBE, a GGA functional, with spin. DFT starts from a learned potential's guess (PET-MAD or PET-OMat) where that lies near the starting structure, and from the starting structure too where the guess goes far. A few collinear magnetic orders are tried wherever a moment survives, and the relaxation keeps the starting symmetry unless such an order lowers it. All this is at 0 K, for perfectly ordered crystals, without zero-point energy, spin–orbit coupling, a Hubbard U or long-range dispersion forces."}, "values": {"volume_Å3_per_atom": 40.32, "density_g_per_cm3": 3.45, "formation_energy_eV_per_atom": -0.607, "band_gap_eV": 1.96, "least_direct_gap_eV": 1.96, "magnetic_order": "none"}, "structure": {"cell": {"a": 10.865, "b": 14.108, "c": 11.626, "beta": 95.5}, "sites": [["Cs", "4e", 0.1487, 0.1684, 0.1156], ["Cs", "4e", 0.3381, 0.6604, 0.8374], ["Sn", "4e", 0.2689, 0.0192, 0.734], ["P", "4e", 0.0168, 0.0389, 0.415], ["P", "4e", 0.4641, 0.5729, 0.4649], ["Se", "4e", 0.0032, 0.5696, 0.7759], ["Se", "4e", 0.1459, 0.6363, 0.1166], ["Se", "4e", 0.1952, 0.1096, 0.4396], ["Se", "4e", 0.257, 0.5599, 0.4554], ["Se", "4e", 0.4604, 0.1837, 0.9193], ["Se", "4e", 0.485, 0.0857, 0.2144]], "relaxed_in": "revPBE", "starting_structure": "a measured one from the Crystallography Open Database", "before_relaxation": {"space_group": "P2_1/c", "cell": {"a": 10.23, "b": 12.99, "c": 10.95, "beta": 94.53}, "sites": [["Cs", "4e", 0.114, 0.1658, 0.0978], ["Cs", "4e", 0.3426, 0.6563, 0.8407], ["Sn", "4e", 0.2774, 0.0184, 0.7303], ["P", "4e", 0.022, 0.0396, 0.4123], ["P", "4e", 0.4707, 0.5792, 0.4663], ["Se", "4e", 0.0004, 0.5792, 0.7695], ["Se", "4e", 0.1366, 0.6526, 0.1178], ["Se", "4e", 0.2126, 0.1068, 0.4346], ["Se", "4e", 0.2551, 0.5718, 0.4591], ["Se", "4e", 0.4426, 0.1911, 0.9076], ["Se", "4e", 0.4643, 0.094, 0.217]]}}, "measured": ["Measured at 293 K: a = 10.230 Å, b = 12.990 Å, c = 10.950 Å and β = 94.53° (Haynes et al., Journal of the American Chemical Society, 2017; COD 4131436). The relaxed volume is 22.3% larger. In the measured cell, the relaxed fractional coordinates put the farthest atom 0.39 Å from its measured place. One Cs atom's nearest Sn in the measured crystal lies at 4.40 Å, and in the relaxed one those two lie 4.85 Å apart. One Sn atom's 6 nearest Se in the measured crystal lie at a mean of 3.07 Å, and in the relaxed one the same atoms lie at a mean of 3.18 Å. Either the calculation or the measurement may be at fault, since published coordinates are often much less sure than the cell."], "notes_on_the_results": {"notes": ["Relaxed Cs₂SnP₂Se₆: space group P2_1/c, 44 atoms in the primitive cell, 40.32 Å³ per atom, 3.45 g/cm³", "Neighbours: Cs1 has 7 Se at 3.80 to 4.29 Å [2 more Se at 4.66 to 4.70 Å]. Cs2 has 9 Se at 3.86 to 4.32 Å [1 more Se at 4.66 Å]. Sn has 4 Se at 2.82 to 3.06 Å [SnSe₄, all to one side, with angles of 75 to 162°; 2 more Se at 3.67 Å]. P1 and P2 have 3 Se at 2.17 to 2.25 Å and 1 P at 2.32 Å. Se1 and Se6 have 1 P at 2.21 to 2.22 Å, 1 Sn at 3.03 to 3.06 Å (P–Se–Sn 82°) and 3 Cs at 3.86 to 4.29 Å. Se2 and Se4 have 1 P at 2.24 to 2.25 Å, 1 Sn at 2.82 to 2.85 Å (P–Se–Sn 86 to 87°) and 2 Cs at 3.96 to 4.30 Å. Se3 has 1 P at 2.17 Å and 3 Cs (1 at 3.80, 1 at 3.84 and 1 at 4.32 Å). Se5 has 1 P at 2.17 Å and 3 Cs (1 at 3.88, 1 at 4.05 and 1 at 4.27 Å). The shortest Cs–P distance is 4.22 Å.", "DFT ends in this structure from a learned potential's guess, which lay near the starting structure.", "Formation energy: −0.607 eV per atom, from bcc Cs (space group Im-3m), grey Sn (space group Fd-3m), black P (space group Cmce; measured enthalpies usually start from red P or else from white P, which lies higher) and trigonal Se (space group P3_121).", "Magnetism: no moments survive from a start with parallel spins.", "Band gap (revPBE): 1.96 eV, direct, at Γ."]}, "run_times": {"this_calculation": ["The learned potential PET-MAD, first guess at the structure, which DFT may not use (44 atoms): 12 s on 4 vCPUs (AMD EPYC).", "revPBE single point (44 atoms, 8 k-points, spin-polarised): 26 s on 16 vCPUs (AMD EPYC).", "revPBE relaxation, 3 runs (44 atoms): from 53 s (8 k-points, 11 steps) to 98 s (8 k-points, 8 steps) on 16 vCPUs, summing to 3.5 min.", "revPBE single point with band energies, 2 runs (44 atoms, 8 k-points): 44 s (bands at 39 k-points) and 63 s (bands at 5 k-points) on 16 vCPUs.", "Together these used 93 vCPU-minutes."]}}